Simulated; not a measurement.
{"formula": "Pt2Te", "space_group": "P6_3/mmc", "property": "electric field gradients and quadrupole couplings", "method": {"name": "r²SCAN", "program": "dft", "known_error": "These runs use's own PAW data, which differ from the ground state's."}, "notes": ["The gradients are for atoms at rest. Vzz is the tensor's principal value of largest size.", "Spin–orbit coupling is left out, which can move the gradients at and beside Pt and Te. In our tests it moved some heavy elements' by next to nothing, and Bi's in Bi₂Se₃ by over half.", "We haven't compared a gradient at Pt with measurement, so the known error doesn't cover it."], "caution": "Some of these results are doubtful; see the notes after them.", "values": {"sites": {"Pt": {"Vzz_1e21_V_per_m2": -11.3, "asymmetry": 0.0, "Vzz_axis": "along c (towards a neighbouring Pt)"}, "Te": {"Vzz_1e21_V_per_m2": -2.17, "asymmetry": 0.0}}}, "structure": {"cell": {"a": 3.91, "c": 8.866}, "sites": [["Pt", "4f", "1/3", "2/3", 0.0841], ["Te", "2b", 0, 0, 0.25]], "relaxed_in": "r²SCAN", "starting_structure": "a calculated one from the Alexandria database"}, "ground_state": {"method": "r²SCAN", "program": "dft", "energy_above_hull_meV_per_atom": 65, "magnetic_order": "none"}, "notes_on_the_results": {"notes": ["By Löwdin's projections in the DFT code, Pt's d orbitals hold 9.05 electrons, and dxy + dx²−y² − (dxz + dyz)/2 − dz² is −0.07, with z along the axis of Vzz. These counts move charge from anions to cations, so they compare only between sites with like neighbours, and to about 0.03 electron. A positive imbalance makes Vzz more positive, but uneven p orbitals, which aren't counted, often outweigh it.", "The gradient at Pt is what is left of large parts that cancel.", "At Te, a coarser mesh of k-points may change the gradient by up to a quarter, or by 0.04 × 10²¹ V/m² where it is small."]}, "run_times": {"this_property": ["r²SCAN single point with electric field gradients (6 atoms, 4,410 k-points): 36 s on 4 vCPUs (Intel Xeon).", "r²SCAN single point with electric field gradients on a coarser k-mesh as a check (6 atoms, 1,792 k-points): 17 s on 4 vCPUs (Intel Xeon).", "r²SCAN single point (6 atoms, 1,014 k-points): 14 s on 4 vCPUs (AMD EPYC).", "Together these used 4.5 vCPU-minutes."]}}